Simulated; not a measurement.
{"formula": "MnPdO6", "space_group": "P1", "property": "a calculation that gave no result", "of": {"calculation": "a switching path"}, "method": {"name": "a switching path, for the crystal as relaxed in r²SCAN+rVV10", "program": "The DFT code for the ground state"}, "notes": ["The remaining notes are on the crystal's structure and ground state.", "Without a U, the gap in r²SCAN+rVV10 of a compound with moments on an open d shell can be several times too narrow.", "r²SCAN+rVV10 can choose the wrong magnetic order, or give one to a crystal that really has none."], "caution": "The crystal's structure or ground state is in some doubt; see the notes after the results.", "structure": {"cell": {"a": 4.582, "b": 4.901, "c": 4.92, "alpha": 117.4, "beta": 100.11, "gamma": 100.8}, "sites": [["Mn", "1a", 0, 0, 0], ["Pd", "1a", 0.9627, 0.6265, 0.3496], ["O", "1a", 0.1766, 0.0289, 0.3879], ["O", "1a", 0.1936, 0.7324, 0.7819], ["O", "1a", 0.2181, 0.3666, 0.1082], ["O", "1a", 0.7295, 0.857, 0.6307], ["O", "1a", 0.7339, 0.5715, 0.9537], ["O", "1a", 0.7526, 0.1779, 0.2463]], "relaxed_in": "r²SCAN+rVV10", "starting_structure": "a calculated one from the Open Quantum Materials Database"}, "ground_state": {"method": "r²SCAN+rVV10", "program": "dft", "energy_above_hull_meV_per_atom": 578, "magnetic_order": "antiferromagnetic"}, "notes_on_the_results": {"notes": ["The polarisation would be the change from a reference, a non-polar structure halfway to the reversed crystal, and each one that DFT was given couldn't be relaxed, or changed too far as it relaxed. The search found only far references, which take a large shear, or a shift of over 1.2 Å for some atom or 0.56 Å as a root mean square. A real crystal may well not switch by so long a route. Of four far references that were found, DFT was given only the one that a learned potential, PET-OMat, chose after relaxing each itself. No value here is the potential's.", "The remaining notes are on the crystal's structure and ground state.", "The crystal's relaxation began in space group C2 with 8 atoms in the primitive cell, and didn't keep that symmetry.", "Started from a learned potential's guess instead, DFT relaxes the crystal into another form, with space group P1 and 11.27 Å³ per atom, which is 10 meV per atom lower, and which the energy above the hull doesn't count."]}, "run_times": {"this_calculation": ["The learned potential PET-OMat, screening of polarisation-switching paths (16 atoms, 4 paths): 51 s on 4 vCPUs (AMD EPYC).", "r²SCAN+rVV10 relaxation, 2 runs (16 atoms, spin-polarised): 26 s (240 k-points, 6 steps) and 3.8 min (108 k-points, 28 steps) on 16 vCPUs.", "r²SCAN+rVV10 single point (16 atoms, 600 k-points, spin-polarised): 24 s on 16 vCPUs (AMD EPYC).", "Together these used 78 vCPU-minutes."]}}